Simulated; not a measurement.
{"formula": "WNiP8", "space_group": "P-31c", "property": "relaxed structure and formation energy", "method": {"name": "r²SCAN", "program": "dft", "known_error": "On compounds other than oxides and halides in our tests, it missed measured formation enthalpies by 0.06 eV per atom and volumes by 1.6% on average. Its competing phases and elements may have used any of our builds. Put on one zero, their energies agreed within 0.13 meV per atom in nine of ten, but about one magnetic run in fifty ended in another state."}, "notes": ["A learned potential took the relaxation's first steps, and DFT finished it. No distortion of lower symmetry was looked for, except any that an order of spins or orbitals brings, so the crystal may be unstable against one.", "The values with spin–orbit coupling rest on a further run, with no atom moved. All the others leave it out.", "The hull is built from a list of measured and predicted phases of these elements, in the same method. Most of those were relaxed by a learned potential and then loosely by DFT, which in a few left the potential's cell as it was.", "In our tests the cohesive energies of 22 transition metals missed by 0.4 eV per atom on average, and a compound carries its elements' errors in proportion.", "The states at the Fermi level are averaged over about 0.1 eV.", "A label such as P1 counts that element's sites, in the structure's order.", "The formation energy is relative to bcc W, ferromagnetic fcc Ni and black P (measured enthalpies usually start from red P or else from white P, which lies higher).", "Our list of phases has no other structure of this formula, so none was compared.", "The relaxed crystal is itself among the listed phases, one from the Materials Project."], "values": {"formation_energy_eV_per_atom": -0.266, "energy_above_hull_meV_per_atom": 15, "cohesive_energy_eV_per_atom": 4.24, "band_gap_eV": 0.0, "states_at_fermi_level_per_eV_per_atom": 0.17, "unenhanced_sommerfeld_coefficient_mJ_per_K2_per_mol_of_atoms": 0.39, "density_g_per_cm3": 5.53, "volume_Å3_per_atom": 14.73, "magnetic_order": "none", "formation_energy_with_spin_orbit_eV_per_atom": -0.259, "band_gap_with_spin_orbit_eV": 0.0, "states_at_fermi_level_with_spin_orbit_per_eV_per_atom": 0.17, "dimensions_of_bonding": 3, "is_polar": false, "nearest_neighbours_Å": {"P–P": 2.22, "Ni–P": 2.3, "W–P": 2.51}, "neighbours": {"W": "8 P (2 at 2.51 and 6 at 2.55 Å) [WP₈ cube]", "Ni": "6 P at 2.30 Å [NiP₆ octahedron]", "P1": "3 P at 2.25 Å and 1 W at 2.51 Å", "P2": "2 P at 2.22 and 2.25 Å, 1 Ni at 2.30 Å and 1 W at 2.55 Å"}, "lowest_mixture_of_other_formulas": [{"formula": "WP4", "space_group": "C2/c", "share_of_atoms": 0.5, "formation_energy_eV_per_atom": -0.294, "structure_is_by_analogy": true}, {"formula": "NiP3", "space_group": "Im-3", "share_of_atoms": 0.4, "formation_energy_eV_per_atom": -0.333, "structure_is_from": "the Materials Project"}, {"formula": "P", "share_of_atoms": 0.1}], "energy_above_that_mixture_meV_per_atom": 15}, "structure": {"cell": {"a": 6.231, "c": 8.758}, "sites": [["W", "2c", "1/3", "2/3", 0.25], ["Ni", "2b", 0, 0, 0], ["P", "4f", "1/3", "2/3", 0.5369], ["P", "12i", 0.0451, 0.3204, 0.6532]], "relaxed_in": "r²SCAN", "before_relaxation": {"source": "a calculated one from the Materials Project", "space_group": "P-31c", "cell": {"a": 6.226, "c": 8.747}, "sites": [["W", "2c", "1/3", "2/3", 0.25], ["Ni", "2b", 0, 0, 0], ["P", "4f", "1/3", "2/3", 0.5375], ["P", "12i", 0.0457, 0.3206, 0.6533]]}}, "notes_on_the_results": {"notes": ["Through its 8 P, W shares corners with 6 Ni. Through its 6 P, Ni shares corners with 6 W.", "No lower state came from starting with parallel or opposed spins.", "It has no gap, as the valence and conduction bands overlap, by at least 0.28 eV.", "With spin–orbit coupling it has no gap, as the valence and conduction bands overlap by at least 0.26 eV. Without it there is none, as they overlap by at least 0.28 eV. The two overlaps come from different k-points, so a change in them needn't all be the coupling's."]}, "run_times": {"relaxation_and_ground_state": ["The learned potential PET-OMat, first guess at the structure, which DFT may not use (20 atoms): 16 s on 4 vCPUs (Intel Xeon).", "r²SCAN single point, 2 runs (20 atoms): 13 s (144 k-points, light settings) and 14 s (48 k-points, spin-polarised) on 4 vCPUs (AMD EPYC).", "r²SCAN single point, 7 runs: from 8 s (20 atoms, 144 k-points, spin-polarised, light settings) to 29 s (40 atoms, 72 k-points, spin-polarised, light settings) on 16 vCPUs (AMD EPYC), summing to 1.9 min.", "r²SCAN relaxation (20 atoms, 180 k-points, 5 steps): 10 s on 16 vCPUs (AMD EPYC).", "r²SCAN single point with band energies, 4 runs (20 atoms, 245 k-points): from 10 s (bands at 38 k-points) to 20 s (bands at 318 k-points) on 16 vCPUs (AMD EPYC), summing to 53 s.", "r²SCAN single point with density of states (20 atoms, 81 k-points, 648-point k-mesh for the density of states): 10 s on 16 vCPUs (AMD EPYC).", "r²SCAN+SOC single point with density of states (20 atoms, 81 k-points, 648-point k-mesh for the density of states): 29 s on 16 vCPUs (AMD EPYC).", "r²SCAN+SOC single point with band energies (20 atoms, 81 k-points, bands at 11 k-points): 15 s on 16 vCPUs (AMD EPYC).", "Together these used 65 vCPU-minutes."]}}